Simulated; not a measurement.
{"formula": "Rb2Tm2ZrS6", "space_group": "C2/m", "property": "effective masses", "method": {"name": "r²SCAN+rVV10 without spin–orbit coupling or phonons, as the bare bands' conductivity masses, averaged over each edge's carriers at 300 K", "program": "Our DFT code and BoltzTraP2 26.3.1", "known_error": "We have no test with 4f electrons in the core, and in our tests against HSE06 with spin–orbit coupling, r²SCAN's mean masses were 8% off for the electrons of 12 semiconductors and 13% off for the holes of nine, which were mostly too light."}, "notes": ["A carrier's mass is the harmonic mean over directions.", "The distance to the next band is the least at one k-point, among the states within 0.1 eV of the edge.", "Real 4f levels, which are left out, can lie within the gap, and then take the place of a band edge.", "Coordinates of k are in the reciprocal axes of the conventional cell.", "The remaining notes are on the crystal's structure and ground state.", "Tm is calculated as trivalent, with its 4f electrons held in the core, so their moment and levels are left out. Its PAW file is pslibrary's, regenerated with an added f projector that was set by agreement with VASP.", "Tm's empty 4f level may really lie below the conduction band, and narrow the gap.", "The gap in r²SCAN+rVV10 is usually too narrow, unless a real 4f level lies inside it."], "structure": {"cell": {"a": 6.7, "b": 11.555, "c": 8.081, "beta": 106.39}, "sites": [["Rb", "4g", 0, 0.1694, 0], ["Tm", "4h", 0, 0.3334, 0.5], ["Zr", "2c", 0, 0, 0.5], ["S", "4i", 0.2575, 0, 0.3139], ["S", "8j", 0.2248, 0.1605, 0.6868]], "relaxed_in": "r²SCAN+rVV10", "starting_structure": "a calculated one from the Alexandria database"}, "values": {"electron_mass_mₑ": 0.78, "electron_masses_by_direction_mₑ": {"along b": 0.49, "at 3° from the normal to the bc plane": 0.8, "at 3° from c": 1.8}, "electron_density_of_states_mass_mₑ": 1.3, "effective_density_of_conduction_states_at_300_K_per_cm3": 3.7e+19, "conduction_bottom_at": "zone-boundary point k = (0, 1, 0)", "distance_to_the_next_conduction_band_eV": 0.33, "hole_mass_mₑ": 0.81, "hole_masses_by_direction_mₑ": {"along b": 0.54, "along a": 0.55, "normal to the ab plane": 22}, "hole_density_of_states_mass_mₑ": 1.9, "effective_density_of_valence_states_at_300_K_per_cm3": 6.7e+19, "valence_top_at": "Γ", "distance_to_the_next_valence_band_eV": 0.0}, "ground_state": {"method": "r²SCAN+rVV10", "program": "our DFT code", "energy_above_hull_meV_per_atom": 0, "magnetic_order_without_4f_moments": "none"}, "run_times": {"this_property": ["Our DFT code, r²SCAN+rVV10 single point with band energies, 5 runs (11 atoms, 32 k-points): from 10 s (bands at 55 k-points) to 22 s (bands at 294 k-points) on 16 vCPUs (Intel Xeon), summing to 78 s.", "Our DFT code, r²SCAN+rVV10 single point with band energies (11 atoms, 32 k-points, bands at 35 k-points): 24 s on 4 vCPUs (Intel Xeon).", "BoltzTraP2, band interpolation and Boltzmann transport (11 atoms, 6 bands, 600 irreducible k-points): 28 s on 4 vCPUs (Intel Xeon).", "Together these used 24 vCPU-minutes."]}}